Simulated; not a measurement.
{"material": "amorphous Ni₆₈Y₁₇Ta₈La₇", "family": "amorphous metals", "design": {"base": "Ni", "second": "La", "second_percent": 7, "third": "Ta", "third_percent": 8, "fourth": "Y", "fourth_percent": 17}, "nominal_atomic_percent": {"La": 7.0, "Ni": 68.0, "Ta": 8.0, "Y": 17.0}, "method": "One cell of this glass, which learned potentials quenched from the melt and DFT then relaxed. One cell's values scatter about the glass's. So fast a quench leaves more disorder than a real glass has, and the composition may really crystallise or unmix. VASP then calculated the cells in r²SCAN at one k-point, without spin. A cell counts as relaxed if no force is over 0.15 eV/Å. For the moduli, our DFT code relaxed the atoms of this cell further, to a tolerance of 0.01 eV/Å, in r²SCAN at one k-point, at VASP's volume and with spin treated as in VASP. No atom moved by more than 0.04 Å. Our DFT code then relaxed the atoms again under each of six strains, at ±1%. A cell gives no moduli if an atom then moves by over 0.15 Å. One k-point is coarse for a metal, so a finer mesh could move the moduli either way. The moduli are Voigt's averages, an upper bound. Neighbours are counted within the mean of their solid-angle shells, and their means are over the atoms. The mean bond length averages each kind of bond's median. The formation energy is from the elements' crystals and molecules, whose runs had their own cutoff and k-meshes, with no correction.", "check_against_measurements": {"summary": "Against measurements on amorphous metals, this method's mean error, and its root-mean-square error in a change, were: density 3% high and 9% (31 cases); Young's modulus 9% low and 17% (58 cases, and 2 with no value). Over amorphous materials of all sorts, they were 1% high and 2% for 50 bond lengths, and 1% high and 13% for 53 coordination numbers. No formation energy or thermal conductivity was compared. Magnetisations were compared almost only for alloys rich in Fe, Co and Ni. The spins start parallel, so a dilute alloy can keep a moment here and really be no ferromagnet, as Co₄₅Y₅₅ did, with 0.12 T. Moduli for which DFT relaxed the atoms under strain, as here, weren't compared with measurements. In those that were, a learned potential proposed how the atoms shift, which relaxes them less fully, and so gives stiffer values. So this record's method is probably further below measured moduli, on average, than that comparison shows.", "properties": {"density": {"bar": "missed, with an error in a change of 9%, against a bar of 5.5% and 80% for predicting no change", "least_change_taken_as_resolved": "10%"}, "Young's modulus": {"bar": "unchecked", "least_change_taken_as_resolved": "22%"}}}, "atoms_in_the_cell": {"La": 7, "Ni": 68, "Ta": 8, "Y": 17}, "density_g_per_cm3": 8.38, "youngs_modulus_gpa": 66.787, "mean_coordination": 11.6, "mean_bond_length_angstrom": 2.769, "formation_energy_ev_per_atom": -0.202, "bulk_modulus_gpa": 104.855, "shear_modulus_gpa": 23.958, "failures": [], "structure_from_the_learned_potential": {"cubic_cell_side_angstrom": 11.651, "positions_angstrom": {"La": [[4.736, 2.616, 10.669], [6.815, 4.184, 3.236], [7.146, 0.258, 11.316], [8.263, 10.226, 8.405], [6.426, 10.115, 5.301], [7.328, 5.277, 6.43], [10.828, 8.087, 9.284]], "Ni": [[1.748, 7.204, 8.84], [8.684, 6.3, 3.719], [8.956, 0.546, 6.618], [4.544, 10.472, 7.503], [5.605, 10.504, 1.949], [0.212, 0.637, 10.89], [9.945, 11.314, 10.189], [3.996, 0.277, 0.574], [4.642, 11.353, 9.72], [5.554, 1.265, 4.677], [10.998, 0.633, 8.255], [5.153, 4.104, 7.836], [0.017, 2.883, 4.455], [11.139, 7.719, 0.631], [0.069, 5.288, 7.809], [2.199, 1.743, 11.246], [3.05, 2.286, 1.689], [2.301, 10.831, 10.924], [9.368, 3.898, 4.065], [0.544, 10.371, 9.232], [10.357, 5.711, 5.379], [6.857, 7.458, 5.039], [8.465, 8.668, 3.59], [1.702, 1.469, 3.49], [3.425, 11.259, 5.525], [10.076, 0.085, 0.941], [1.106, 8.714, 2.261], [5.191, 7.192, 11.248], [8.81, 7.776, 1.407], [9.484, 2.346, 2.169], [1.651, 10.652, 3.744], [4.219, 3.171, 3.597], [5.316, 5.253, 9.89], [10.152, 5.425, 9.825], [6.981, 9.09, 11.593], [2.349, 6.728, 6.483], [9.52, 10.582, 4.813], [1.049, 6.987, 4.281], [3.295, 5.864, 3.564], [0.864, 2.801, 7.155], [5.553, 3.369, 5.664], [5.481, 1.905, 1.798], [2.093, 4.132, 11.471], [9.335, 9.52, 11.571], [11.351, 5.004, 3.32], [1.973, 3.945, 3.285], [7.524, 7.948, 7.398], [7.652, 2.28, 5.41], [11.114, 0.551, 3.024], [11.648, 10.028, 11.649], [5.812, 9.238, 9.315], [7.559, 2.964, 0.808], [11.611, 9.088, 4.689], [10.714, 9.941, 6.984], [9.461, 6.254, 7.652], [3.852, 5.002, 5.719], [10.701, 7.348, 3.038], [3.073, 6.308, 10.789], [9.553, 2.032, 11.347], [3.348, 7.536, 1.425], [3.223, 9.23, 9.321], [3.145, 9.909, 1.816], [8.873, 1.438, 8.941], [9.686, 1.569, 4.583], [6.724, 5.246, 0.29], [11.647, 7.337, 6.606], [0.634, 5.92, 10.878], [7.99, 10.068, 1.797]], "Ta": [[10.485, 9.792, 2.444], [1.366, 11.572, 1.443], [9.46, 8.058, 5.67], [1.773, 8.329, 11.285], [4.538, 9.546, 11.48], [1.232, 6.16, 1.768], [3.926, 0.335, 3.131], [1.128, 4.863, 5.531]], "Y": [[11.523, 3.073, 9.78], [4.186, 4.847, 1.254], [6.184, 1.385, 7.553], [7.747, 0.652, 3.046], [7.709, 7.043, 10.128], [3.379, 8.452, 4.176], [9.954, 3.22, 6.802], [3.094, 2.322, 5.762], [2.619, 4.592, 8.564], [7.926, 3.756, 9.809], [4.681, 7.244, 7.869], [0.205, 0.336, 5.682], [0.273, 2.853, 1.462], [6.201, 7.663, 2.157], [1.8, 9.354, 6.938], [9.587, 5.216, 1.048], [2.302, 0.644, 8.641]]}}, "structure_relaxed_by_dft": {"cubic_cell_side_angstrom": 11.622, "positions_angstrom": {"La": [[4.779, 2.508, 10.599], [6.855, 4.147, 3.14], [7.164, 0.226, 11.232], [8.316, 10.2, 8.314], [6.36, 10.125, 5.276], [7.278, 5.314, 6.384], [10.814, 8.038, 9.288]], "Ni": [[1.717, 7.177, 8.851], [8.621, 6.307, 3.719], [8.836, 0.602, 6.555], [4.533, 10.417, 7.522], [5.607, 10.479, 1.925], [0.236, 0.674, 10.922], [9.933, 11.333, 10.16], [4.012, 0.243, 0.56], [4.602, 11.306, 9.705], [5.554, 1.361, 4.556], [10.968, 0.688, 8.209], [5.133, 4.061, 7.817], [0.02, 2.861, 4.434], [11.094, 7.737, 0.678], [0.062, 5.297, 7.766], [2.218, 1.805, 11.192], [3.055, 2.213, 1.686], [2.295, 10.841, 10.873], [9.351, 3.911, 4.02], [0.502, 10.393, 9.202], [10.341, 5.727, 5.377], [6.828, 7.499, 5.03], [8.389, 8.69, 3.582], [1.721, 1.468, 3.492], [3.469, 11.23, 5.55], [10.048, 0.073, 0.93], [1.106, 8.704, 2.295], [5.22, 7.079, 11.269], [8.753, 7.739, 1.412], [9.47, 2.327, 2.142], [1.723, 10.615, 3.809], [4.196, 3.204, 3.564], [5.32, 5.195, 9.857], [10.074, 5.383, 9.731], [6.926, 9.063, 11.6], [2.3, 6.684, 6.569], [9.503, 10.542, 4.863], [0.995, 6.942, 4.3], [3.401, 5.794, 3.426], [0.851, 2.793, 7.145], [5.524, 3.434, 5.607], [5.486, 1.83, 1.862], [2.06, 4.141, 11.436], [9.306, 9.477, 11.528], [11.326, 4.994, 3.318], [1.937, 3.945, 3.266], [7.502, 7.946, 7.372], [7.627, 2.34, 5.346], [11.101, 0.541, 3.026], [11.592, 10.034, 11.594], [5.82, 9.246, 9.298], [7.525, 2.943, 0.776], [0.001, 9.077, 4.695], [10.786, 9.907, 7.023], [9.405, 6.292, 7.634], [3.768, 5.039, 5.653], [10.647, 7.339, 3.06], [3.064, 6.369, 10.766], [9.528, 2.036, 11.314], [3.353, 7.467, 1.416], [3.189, 9.181, 9.337], [3.187, 9.836, 1.849], [8.829, 1.457, 8.883], [9.66, 1.583, 4.554], [6.751, 5.233, 0.287], [11.599, 7.373, 6.633], [0.568, 5.888, 10.885], [7.979, 10.016, 1.782]], "Ta": [[10.471, 9.78, 2.479], [1.381, 11.469, 1.472], [9.455, 8.076, 5.624], [1.728, 8.33, 11.308], [4.507, 9.441, 11.451], [1.264, 6.143, 1.797], [3.911, 0.274, 3.154], [1.132, 4.82, 5.545]], "Y": [[11.486, 3.086, 9.753], [4.195, 4.752, 1.157], [6.138, 1.376, 7.468], [7.781, 0.622, 3.028], [7.698, 7.062, 10.12], [3.328, 8.289, 4.198], [9.923, 3.246, 6.773], [3.102, 2.32, 5.761], [2.611, 4.582, 8.62], [7.882, 3.76, 9.75], [4.659, 7.238, 7.915], [0.196, 0.333, 5.674], [0.278, 2.814, 1.448], [6.125, 7.592, 2.202], [1.861, 9.34, 6.949], [9.611, 5.223, 0.988], [2.284, 0.674, 8.616]]}}, "run_times": ["tight r²SCAN relaxation in our DFT code, 6 runs (100 atoms): 36 to 105 s each on 16 vCPUs (AMD EPYC).", "r²SCAN relaxations in our DFT code at a strain of each sign, 23 runs (100 atoms): 86 to 304 s each on 16 vCPUs (AMD EPYC, Intel Xeon)."]}